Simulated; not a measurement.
{"formula": "Sc2Br2Cl", "space_group": "C2/m", "property": "effective masses", "method": {"name": "r²SCAN+rVV10 without spin–orbit coupling or phonons, as the bare bands' conductivity masses, averaged over each edge's carriers at 300 K", "program": "The DFT code and BoltzTraP2 26.3.1", "known_error": "We have no test on bands as narrow as its holes', whose masses depend strongly on the functional, and whose real carriers often hop as small polarons, while in our tests the electrons' masses of 12 semiconductors were 8% off HSE06's."}, "notes": ["A carrier's mass is the harmonic mean over directions.", "The distance to the next band is the least at one k-point, among the states within 0.1 eV of the edge.", "Coordinates of k are in the reciprocal axes of the conventional cell."], "caution": "The crystal's structure or ground state is in some doubt; see the notes after the results.", "values": {"electron_mass_mₑ": 2.4, "electron_masses_by_direction_mₑ": {"along b": 1.4, "at 2° from [10−1]": 3.5, "at 27° from the normal to the ab plane": 4.0}, "electron_density_of_states_mass_mₑ": 3.4, "effective_density_of_conduction_states_at_300_K_per_cm3": 1.6e+20, "conduction_bottom_at": "near k = (0.01, 0.45, 0.49)", "distance_to_the_next_conduction_band_eV": 0.09, "hole_mass_mₑ": 3.7, "hole_masses_by_direction_mₑ": {"at 25° from [101]": 2.0, "along b": 4.1, "at 5° from [10−1]": 19}, "hole_density_of_states_mass_mₑ": 3.6, "effective_density_of_valence_states_at_300_K_per_cm3": 1.7e+20, "valence_top_at": "Γ", "distance_to_the_next_valence_band_eV": 0.2}, "structure": {"cell": {"a": 16.156, "b": 3.602, "c": 9.593, "beta": 108.4}, "sites": [["Sc", "4i", 0.0747, 0, 0.2518], ["Sc", "4i", 0.4157, 0, 0.0337], ["Br", "4i", 0.2048, 0, 0.1377], ["Br", "4i", 0.3673, 0, 0.5383], ["Cl", "4i", 0.0828, 0, 0.7678]], "relaxed_in": "r²SCAN+rVV10", "starting_structure": "a calculated one from the Open Quantum Materials Database"}, "ground_state": {"method": "r²SCAN+rVV10", "program": "dft", "energy_above_hull_meV_per_atom": 1, "magnetic_order": "none"}, "notes_on_the_results": {"notes": ["The remaining notes are on the crystal's structure and ground state.", "At its size, the gap in r²SCAN+rVV10 is typically 20 to 40% too narrow, by our tests, and can be under half the real one."]}, "run_times": {"this_property": ["r²SCAN+rVV10 single point with band energies, 5 runs (10 atoms, 96 k-points): from 4 s (bands at 64 k-points) to 41 s (bands at 291 k-points) on 16 vCPUs, summing to 89 s.", "r²SCAN+rVV10 single point with band energies (10 atoms, 96 k-points, bands at 1 k-point): 16 s on 4 vCPUs (Intel Xeon).", "BoltzTraP2, band interpolation and Boltzmann transport (10 atoms, 6 bands, 570 irreducible k-points): 7 s on 4 vCPUs (AMD EPYC).", "Together these used 25 vCPU-minutes."]}}